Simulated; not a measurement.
{"formula": "La2NpZrN4", "space_group": "P2/m", "property": "magnetic ground state among collinear orders", "method": {"name": "r²SCAN", "program": "dft", "known_error": "On compounds of Ce, Yb and the actinides in our tests, it told rightly whether a magnet has a net moment or is an antiferromagnet in 29 of 41, and gave moments to 30 of 43 that have no magnetic order."}, "notes": ["The moments are spins alone, and a site's is that within a sphere whose radius is about 0.4 of its atom's shortest bond.", "A label such as N1 counts that element's sites, in the structure's order.", "The values with spin–orbit coupling rest on a further run, with no atom moved and the spins started along c. All the others leave it out. A small change in an actinide's spin doesn't show that the coupling matters little.", "A partly filled 5f shell has several states in r²SCAN, and a calculation can end in one that is up to 0.1 eV per atom above the lowest, with another gap and another ranking of the magnetic orders. In our tests, r²SCAN's volumes for metals with moments on uranium, plutonium or americium ran from 6% too small to 15% too large.", "The moments on neptunium are the spins alone, without the orbital moment, which opposes the spin and is usually as large or larger. The real moments on neptunium, and their order, may be quite different, and in many such metals they vanish.", "DFT can miss strong correlation in the 5f bands of neptunium, so the real states at the Fermi level may be quite different.", "r²SCAN can give a metal moments that are too large, or that the real one lacks, and can choose the wrong order."], "caution": "Some of these results are doubtful; see the notes after them.", "structure": {"cell": {"a": 6.045, "b": 3.48, "c": 6.229, "beta": 108.54}, "sites": [["La", "1a", 0, 0, 0], ["La", "1e", 0.5, 0.5, 0], ["Np", "1f", 0, 0.5, 0.5], ["Zr", "1g", 0.5, 0, 0.5], ["N", "2m", 0.2484, 0, 0.7073], ["N", "2n", 0.2723, 0.5, 0.292]], "relaxed_in": "r²SCAN", "starting_structure": "a calculated one from the Alexandria database"}, "values": {"magnetic_order": "antiferromagnetic", "kind_of_order_is_decided_in_this_method": true, "net_moment_μB_per_formula_unit": 0.0, "site_moments_μB": {"Np": [2.66, -2.66], "N1": [0.07, -0.07], "N2": [0.04, -0.04]}, "with_spin_orbit": {"sizes_of_spin_moments_μB": {"Np": 2.46}}, "without_it_on_the_same_k_points": {"sizes_of_spin_moments_μB": {"Np": 2.66}}, "list_of_orders": [{"order": "the ground state's order (spins opposed in none of the Np–Np pairs at 3.48 Å, none at 6.04 Å and all at 6.23 Å)", "energy_meV_per_magnetic_atom": -14.1}, {"order": "spins opposed in none of the Np–Np pairs at 3.48 Å, all at 6.04 Å and all at 6.23 Å", "energy_meV_per_magnetic_atom": -5.2}, {"order": "parallel spins", "energy_meV_per_magnetic_atom": 0}, {"order": "spins opposed in none of the Np–Np pairs at 3.48 Å, all at 6.04 Å and none at 6.23 Å", "energy_meV_per_magnetic_atom": 5.6}, {"order": "spins opposed in all of the Np–Np pairs at 3.48 Å, all at 6.04 Å and none at 6.23 Å", "energy_meV_per_magnetic_atom": 14.0}]}, "ground_state": {"method": "r²SCAN", "program": "dft", "energy_above_hull_meV_per_atom": 4}, "notes_on_the_results": {"notes": ["By their coarse meshes of k-points, the list's energies can be several meV off.", "Spins are parallel out to 6.04 Å, and opposed in all of the Np–Np pairs at 6.23 Å and in none at 6.97 Å. The spins form alternating (001) layers, 5.9 Å apart.", "This is the lowest state found from ten collinear starts. The list's distances and energies, per Np, are from rougher runs with fewer k-points, on the structure relaxed from parallel spins. With the two compared states relaxed and with the full k-points, this state lies 12.3 meV per Np below parallel spins. The list leaves out further states, from +10.0 up."]}}